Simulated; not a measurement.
{"material": "Au on GaSb(001)", "family": "semiconductors under one contact", "design": {"semiconductor": "GaSb", "face": "(001)", "contact": "Au"}, "name": "Au on GaSb(001)", "semiconductor": "GaSb", "semiconductor_face": "(001)", "contact": "Au", "contact_structure": "fcc", "contact_space_group": "Fm-3m", "spin": "none, so any magnetic order is left out", "terminating_element": null, "segregated_element": null, "method": "Periodic cells of alternating semiconductor and contact, each with two interfaces and its own orientation of the contact, which takes the strain. The learned potential PET-MAD chose each cell's endings and arrangement. Our DFT code then relaxed all but the semiconductor's middle in r²SCAN (PAW, 480 eV). A barrier joins r²SCAN's Fermi level to the bulk's HSE06 band edges through the electrostatic potential in that middle, with spin–orbit coupling in the valence edge. It and the interface energy are means of the cell's two interfaces. The interface energy is against the bulk semiconductor and the strained contact, whose strain energy is the learned potential's, at the chemical potentials given, and against the pure element for any added atoms. A relaxation has settled once its forces are under 0.12 eV/Å and the next step promises under 0.03 eV, or once they are under 0.35 eV/Å and two steps have gained under 0.03 eV.", "check_against_measurements": {"summary": "The calculated electron barriers were compared with 84 published values, for cleanly laid metals and a few silicides on 16 semiconductors, and their difference between two semiconductors under one contact was 0.42 eV off (root mean square), or 0.38 eV without two partly finished cases. Diamond, SiC, GaN and ZnO were then set aside, as their barriers had been 0.6 to 1.2 eV off in separate checks of changing the contact, and on the other eleven it was 0.30 eV off, against 0.58 eV for predicting none, with barriers that were 0.16 eV too low on average, and nearly 0.4 eV on ZnS, ZnTe and CdTe. The difference between two contacts on one III–V crystal was worse than predicting none, and so was that between two nitrides or other such compounds on Si or Ge. On Ge, counting a later comparison, six of the seven contacts that were calculated under 0.35 eV measure 0.49 to 0.60. The ordered alloys, InAs, GaSb, AlSb, AlP, BP, BAs, BeTe, CdSe, the polar faces of CdS, compound contacts on any of these but Si and Ge, hole barriers, interface energies and the effect of changing the face are unchecked.", "properties": {"electron barrier": {"bar": "missed, with an error in a change of 0.42 eV, against a bar of 0.40 and 1.50 for predicting no change, once two partly finished cases are counted", "least_change_taken_as_resolved": "0.45 eV"}}, "failed": {"a barrier's change between two contacts on one III–V crystal": "an error in a change of 0.22 eV, against a bar of 0.40 and 0.17 for predicting no change", "a barrier's change between two nitrides or other such compounds on Si or Ge": "an error in a change of 0.36 eV, against a bar of 0.40 and 0.26 for predicting no change"}}, "notes": ["every interface is clean and at 0 K; the search lets the outer 3 to 4 Å of each crystal mix, which for a reactive metal can take up most or all of the contact, as that may be only 11 Å thick", "the search is short and can miss the lowest arrangement, and the barriers have no image lowering or band bending", "VASP supplied the band edges' small steps from the k-mesh to the true extrema, and the spin–orbit shift", "the k-mesh is shifted to leave out the zone's centre, so states at a band's very edge aren't sampled; a negative barrier means that the Fermi level lies in the band, and its size is rough"], "caution": "Some of these results are doubtful; see the notes after them.", "electron_barrier_eV": 0.43, "hole_barrier_eV": 0.11, "hse06_band_gap_eV": 0.54, "interface_energy_J_per_m2": 0.48, "values_are": "means over the cells", "cells_without_a_result": 0, "barrier_standard_error_eV": 0.07, "barrier_standard_error_is": "from the 0.14 eV by which such a contact's cells usually scatter", "chemical_potentials_against_the_elements_eV": {"Ga": -0.23, "Sb": -0.23, "Au": 0.0}, "cells": [{"contact_face": "(110)", "contact_strains_percent": [5.1, -0.9], "area_angstrom2": 75.2, "formula": "Au54Ga33Sb28", "electron_barrier_eV": 0.42, "hole_barrier_eV": 0.11, "interface_energy_J_per_m2": 0.43, "rough_electron_barriers_at_the_semiconductors_upper_and_lower_faces_from_the_field_in_its_middle_eV": [0.34, 0.51], "k_mesh": [4, 4, 1], "largest_force_eV_per_angstrom": 0.065, "relaxation_settled": true, "thickest_mixed_layer_angstrom": 4.3, "contact_atoms": 54, "contact_atoms_over_3.6_angstrom_from_the_semiconductors": 24, "structure_from_the_learned_potential": {"lattice_angstrom": [[8.672, 0.0, 0.0], [0.0, 8.672, 0.0], [1.419, 2.639, 35.845]], "species": ["Au", "Au", "Au", "Au", "Au", "Au", "Au", "Au", "Au", "Au", "Au", "Au", "Ga", "Au", "Au", "Au", "Au", "Au", "Ga", "Ga", "Ga", "Ga", "Sb", "Sb", "Sb", "Sb", "Ga", "Ga", "Ga", "Ga", "Sb", "Sb", "Sb", "Sb", "Ga", "Ga", "Ga", "Ga", "Sb", "Sb", "Sb", "Sb", "Ga", "Ga", "Ga", "Ga", "Sb", "Sb", "Sb", "Sb", "Ga", "Ga", "Ga", "Ga", "Sb", "Sb", "Sb", "Sb", "Ga", "Ga", "Ga", "Ga", "Sb", "Sb", "Sb", "Sb", "Ga", "Ga", "Ga", "Ga", "Au", "Sb", "Sb", "Sb", "Sb", "Au", "Au", "Au", "Ga", "Au", "Au", "Au", "Au", "Ga", "Ga", "Ga", "Au", "Au", "Au", "Au", "Au", "Au", "Au", "Au", "Au", "Au", "Au", "Au", "Au", "Au", "Au", "Au", "Au", "Au", "Au", "Au", "Au", "Au", "Au", "Au", "Au", "Au", "Au", "Au", "Au"], "cartesian_positions_angstrom": [[4.329, 4.41, -15.835], [8.666, 1.491, -15.771], [8.67, 7.339, -15.747], [4.335, 1.492, -15.79], [8.663, 4.411, -15.749], [4.334, 7.33, -15.759], [2.138, 2.963, -14.251], [2.137, 5.849, -14.267], [6.525, 2.962, -14.275], [6.522, 5.85, -14.272], [6.441, 0.07, -14.196], [2.233, 0.07, -14.19], [4.332, 4.389, -13.249], [-0.005, 1.544, -12.87], [-0.003, 7.293, -12.849], [-0.011, 4.425, -12.869], [4.338, 1.739, -12.852], [4.332, 7.025, -12.829], [2.126, 6.552, -11.583], [6.541, 6.558, -11.584], [2.141, 2.111, -11.574], [6.527, 2.117, -11.575], [2.155, 4.334, -10.044], [6.525, 4.339, -10.045], [2.164, 8.667, -9.932], [6.519, 8.671, -9.932], [4.339, 4.342, -8.498], [0.004, 4.342, -8.473], [4.341, 8.671, -8.424], [0.005, 0.004, -8.407], [4.337, 6.491, -6.907], [4.336, 2.185, -6.913], [0.001, 6.493, -6.896], [0.0, 2.187, -6.899], [6.504, 2.168, -5.366], [6.504, 6.504, -5.366], [2.168, 2.168, -5.366], [2.168, 6.504, -5.366], [6.504, 4.336, -3.833], [6.504, 8.672, -3.833], [2.168, 4.336, -3.833], [2.168, 8.672, -3.833], [0.0, 0.0, -2.3], [0.0, 4.336, -2.3], [4.336, 0.0, -2.3], [4.336, 4.336, -2.3], [0.0, 2.168, -0.766], [0.0, 6.504, -0.766], [4.336, 2.168, -0.766], [4.336, 6.504, -0.766], [2.168, 6.504, 0.766], [2.168, 2.168, 0.766], [6.504, 6.504, 0.766], [6.504, 2.168, 0.766], [2.168, 8.672, 2.3], [2.168, 4.336, 2.3], [6.504, 8.672, 2.3], [6.504, 4.336, 2.3], [4.336, 4.336, 3.833], [4.336, 0.0, 3.833], [0.0, 4.336, 3.833], [0.0, 0.0, 3.833], [4.336, 6.504, 5.366], [4.336, 2.168, 5.366], [0.0, 6.504, 5.366], [0.0, 2.168, 5.366], [6.451, 2.023, 6.944], [6.489, 6.411, 6.94], [2.208, 2.134, 6.987], [2.165, 6.55, 6.89], [8.404, 3.504, 8.034], [6.547, -0.101, 8.509], [2.283, 8.639, 8.516], [2.294, 4.423, 8.503], [5.882, 4.276, 8.459], [8.943, 4.884, 10.353], [4.414, 8.056, 10.13], [0.082, 0.039, 10.037], [3.866, 5.522, 10.513], [6.382, 1.403, 11.031], [6.197, 4.377, 11.152], [1.82, 6.957, 11.555], [2.347, 3.494, 11.666], [6.125, 7.063, 11.763], [1.603, 1.091, 11.772], [4.547, 2.516, 12.364], [8.118, 5.67, 12.864], [8.228, 2.794, 12.64], [3.682, -0.005, 12.886], [8.05, 8.54, 12.854], [3.712, 5.515, 13.085], [5.815, 1.271, 14.31], [1.435, 4.15, 14.362], [5.855, 4.094, 14.171], [1.46, 7.042, 14.42], [5.768, 7.064, 14.326], [1.457, 1.278, 14.412], [7.905, 5.602, 15.762], [3.588, 5.606, 15.857], [7.911, 8.494, 15.77], [3.586, 8.513, 15.788], [7.925, 2.712, 15.713], [3.624, 2.734, 15.699], [5.743, 7.051, 17.178], [1.395, 7.063, 17.257], [5.755, 1.274, 17.204], [1.42, 1.286, 17.242], [5.76, 4.153, 17.145], [1.415, 4.154, 17.214], [3.578, 8.507, 18.677], [7.915, 8.506, 18.672], [3.595, 2.717, 18.659], [7.916, 2.716, 18.65], [3.577, 5.596, 18.7], [7.912, 5.596, 18.657]]}, "structure_relaxed_in_r2scan": {"lattice_angstrom": [[8.672, 0.0, 0.0], [0.0, 8.672, 0.0], [1.37, 2.703, 35.758]], "species": ["Au", "Au", "Au", "Au", "Au", "Au", "Au", "Au", "Au", "Au", "Au", "Au", "Ga", "Au", "Au", "Au", "Au", "Au", "Ga", "Ga", "Ga", "Ga", "Sb", "Sb", "Sb", "Sb", "Ga", "Ga", "Ga", "Ga", "Sb", "Sb", "Sb", "Sb", "Ga", "Ga", "Ga", "Ga", "Sb", "Sb", "Sb", "Sb", "Ga", "Ga", "Ga", "Ga", "Sb", "Sb", "Sb", "Sb", "Ga", "Ga", "Ga", "Ga", "Sb", "Sb", "Sb", "Sb", "Ga", "Ga", "Ga", "Ga", "Sb", "Sb", "Sb", "Sb", "Ga", "Ga", "Ga", "Ga", "Au", "Sb", "Sb", "Sb", "Sb", "Au", "Au", "Au", "Ga", "Au", "Au", "Au", "Au", "Ga", "Ga", "Ga", "Au", "Au", "Au", "Au", "Au", "Au", "Au", "Au", "Au", "Au", "Au", "Au", "Au", "Au", "Au", "Au", "Au", "Au", "Au", "Au", "Au", "Au", "Au", "Au", "Au", "Au", "Au", "Au", "Au"], "cartesian_positions_angstrom": [[4.353, 4.379, -15.829], [8.692, 1.456, -15.783], [8.694, 7.339, -15.746], [4.365, 1.467, -15.814], [8.69, 4.393, -15.739], [4.362, 7.313, -15.763], [2.148, 2.969, -14.251], [2.146, 5.837, -14.269], [6.53, 2.948, -14.302], [6.526, 5.842, -14.291], [6.456, 0.061, -14.203], [2.217, 0.064, -14.2], [4.346, 4.374, -13.219], [0.005, 1.559, -12.891], [0.011, 7.285, -12.856], [-0.031, 4.422, -12.847], [4.342, 1.711, -12.838], [4.346, 7.026, -12.819], [2.141, 6.572, -11.592], [6.574, 6.549, -11.602], [2.147, 2.128, -11.584], [6.552, 2.126, -11.592], [2.141, 4.348, -10.052], [6.511, 4.341, -10.05], [2.141, 8.683, -9.936], [6.499, 8.672, -9.95], [4.328, 4.35, -8.497], [-0.007, 4.341, -8.475], [4.328, 8.679, -8.418], [-0.017, 0.006, -8.402], [4.333, 6.495, -6.909], [4.334, 2.194, -6.913], [-0.003, 6.493, -6.901], [-0.002, 2.188, -6.9], [6.504, 2.168, -5.366], [6.504, 6.504, -5.366], [2.168, 2.168, -5.366], [2.168, 6.504, -5.366], [6.504, 4.336, -3.833], [6.504, 8.672, -3.833], [2.168, 4.336, -3.833], [2.168, 8.672, -3.833], [0.0, 0.0, -2.3], [0.0, 4.336, -2.3], [4.336, 0.0, -2.3], [4.336, 4.336, -2.3], [0.0, 2.168, -0.766], [0.0, 6.504, -0.766], [4.336, 2.168, -0.766], [4.336, 6.504, -0.766], [2.168, 6.504, 0.766], [2.168, 2.168, 0.766], [6.504, 6.504, 0.766], [6.504, 2.168, 0.766], [2.168, 8.672, 2.3], [2.168, 4.336, 2.3], [6.504, 8.672, 2.3], [6.504, 4.336, 2.3], [4.336, 4.336, 3.833], [4.336, 0.0, 3.833], [0.0, 4.336, 3.833], [0.0, 0.0, 3.833], [4.336, 6.504, 5.366], [4.336, 2.168, 5.366], [0.0, 6.504, 5.366], [0.0, 2.168, 5.366], [6.466, 2.035, 6.941], [6.494, 6.408, 6.967], [2.207, 2.136, 6.984], [2.156, 6.546, 6.903], [8.377, 3.585, 8.022], [6.569, -0.068, 8.527], [2.299, 8.65, 8.525], [2.303, 4.407, 8.508], [5.838, 4.262, 8.482], [8.924, 4.923, 10.324], [4.428, 8.003, 10.098], [0.112, 0.094, 10.041], [3.896, 5.53, 10.508], [6.419, 1.43, 11.012], [6.216, 4.347, 11.18], [1.819, 6.938, 11.548], [2.362, 3.53, 11.587], [6.139, 7.075, 11.747], [1.629, 1.109, 11.808], [4.521, 2.488, 12.328], [8.134, 5.654, 12.852], [8.292, 2.77, 12.624], [3.672, -0.001, 12.892], [8.045, 8.535, 12.843], [3.704, 5.489, 13.12], [5.774, 1.271, 14.333], [1.436, 4.129, 14.372], [5.874, 4.084, 14.144], [1.461, 7.022, 14.42], [5.77, 7.074, 14.31], [1.435, 1.244, 14.441], [7.904, 5.591, 15.73], [3.593, 5.607, 15.872], [7.907, 8.483, 15.752], [3.583, 8.498, 15.803], [7.92, 2.704, 15.691], [3.611, 2.736, 15.684], [5.751, 7.051, 17.14], [1.399, 7.068, 17.22], [5.76, 1.278, 17.174], [1.423, 1.286, 17.221], [5.776, 4.154, 17.078], [1.417, 4.152, 17.17], [3.571, 8.532, 18.649], [7.914, 8.524, 18.625], [3.608, 2.736, 18.598], [7.902, 2.739, 18.584], [3.562, 5.616, 18.676], [7.919, 5.624, 18.608]]}}, {"contact_face": "(100)", "contact_strains_percent": [5.1, 5.1], "area_angstrom2": 37.6, "formula": "Au28Ga17Sb14", "electron_barrier_eV": 0.36, "hole_barrier_eV": 0.17, "interface_energy_J_per_m2": 0.49, "k_mesh": [4, 4, 1], "largest_force_eV_per_angstrom": 0.044, "relaxation_settled": true, "thickest_mixed_layer_angstrom": 2.6, "contact_atoms": 28, "contact_atoms_over_3.6_angstrom_from_the_semiconductors": 10, "structure_from_the_learned_potential": {"lattice_angstrom": [[4.336, 4.336, 0.0], [-4.336, 4.336, 0.0], [0.417, -0.626, 36.361]], "species": ["Au", "Au", "Au", "Au", "Ga", "Ga", "Au", "Au", "Au", "Au", "Sb", "Sb", "Ga", "Ga", "Sb", "Sb", "Ga", "Ga", "Sb", "Sb", "Ga", "Ga", "Sb", "Sb", "Ga", "Ga", "Sb", "Sb", "Ga", "Ga", "Sb", "Sb", "Ga", "Ga", "Au", "Sb", "Sb", "Ga", "Au", "Au", "Au", "Ga", "Ga", "Au", "Au", "Au", "Au", "Au", "Au", "Au", "Au", "Au", "Au", "Au", "Au", "Au", "Au", "Au", "Au"], "cartesian_positions_angstrom": [[-0.531, 4.335, -15.012], [3.805, 4.336, -15.016], [1.855, 2.169, -14.919], [1.854, 6.505, -14.92], [-0.269, 2.169, -13.24], [-0.266, 6.502, -13.238], [-3.0, 4.337, -13.015], [1.343, 4.332, -13.017], [2.142, 6.504, -11.507], [-2.188, 6.502, -11.503], [2.206, 4.338, -9.988], [-2.13, 4.336, -9.987], [0.049, 4.338, -8.449], [-4.287, 4.34, -8.449], [0.001, 2.169, -6.907], [0.0, 6.506, -6.908], [-2.168, 2.168, -5.366], [2.168, 2.168, -5.366], [-2.168, 4.336, -3.833], [2.168, 4.336, -3.833], [0.0, 0.0, -2.3], [0.0, 4.336, -2.3], [0.0, 2.168, -0.766], [0.0, 6.504, -0.766], [-2.168, 2.168, 0.766], [2.168, 2.168, 0.766], [-2.168, 4.336, 2.3], [2.168, 4.336, 2.3], [0.0, 0.0, 3.833], [0.0, 4.336, 3.833], [0.0, 2.168, 5.366], [0.0, 6.504, 5.366], [-2.181, 2.136, 6.903], [2.184, 2.142, 6.91], [-0.031, 5.837, 9.758], [2.038, 4.292, 8.522], [-2.066, 4.284, 8.515], [-0.014, 0.536, 9.736], [-0.001, 3.075, 10.224], [-2.717, 3.316, 11.31], [2.705, 3.336, 11.343], [-0.002, 5.751, 12.252], [0.009, 1.488, 12.172], [2.202, 5.846, 13.582], [-2.187, 5.845, 13.597], [0.025, 3.657, 13.644], [0.02, 8.062, 13.726], [0.017, 5.866, 15.591], [2.187, 3.715, 15.615], [-2.148, 3.71, 15.612], [0.016, 1.558, 15.635], [0.014, 3.718, 17.53], [-2.139, 5.883, 17.53], [2.185, 5.884, 17.531], [0.016, 8.043, 17.529], [0.047, 1.543, 19.434], [-2.181, 3.713, 19.45], [2.155, 3.712, 19.448], [0.048, 5.878, 19.438]]}, "structure_relaxed_in_r2scan": {"lattice_angstrom": [[4.336, 4.336, 0.0], [-4.336, 4.336, 0.0], [0.404, -0.529, 36.391]], "species": ["Au", "Au", "Au", "Au", "Ga", "Ga", "Au", "Au", "Au", "Au", "Sb", "Sb", "Ga", "Ga", "Sb", "Sb", "Ga", "Ga", "Sb", "Sb", "Ga", "Ga", "Sb", "Sb", "Ga", "Ga", "Sb", "Sb", "Ga", "Ga", "Sb", "Sb", "Ga", "Ga", "Au", "Sb", "Sb", "Ga", "Au", "Au", "Au", "Ga", "Ga", "Au", "Au", "Au", "Au", "Au", "Au", "Au", "Au", "Au", "Au", "Au", "Au", "Au", "Au", "Au", "Au"], "cartesian_positions_angstrom": [[-0.52, 4.332, -15.006], [3.822, 4.351, -15.089], [1.875, 2.18, -14.9], [1.87, 6.501, -14.902], [-0.198, 2.191, -13.113], [-0.197, 6.48, -13.106], [-2.961, 4.336, -13.072], [1.443, 4.333, -13.04], [2.124, 6.516, -11.479], [-2.216, 6.491, -11.472], [2.179, 4.339, -9.938], [-2.146, 4.333, -9.922], [0.029, 4.335, -8.415], [-4.314, 4.335, -8.427], [-0.003, 2.164, -6.887], [-0.004, 6.507, -6.887], [-2.168, 2.168, -5.366], [2.168, 2.168, -5.366], [-2.168, 4.336, -3.833], [2.168, 4.336, -3.833], [0.0, 0.0, -2.3], [0.0, 4.336, -2.3], [0.0, 2.168, -0.766], [0.0, 6.504, -0.766], [-2.168, 2.168, 0.766], [2.168, 2.168, 0.766], [-2.168, 4.336, 2.3], [2.168, 4.336, 2.3], [0.0, 0.0, 3.833], [0.0, 4.336, 3.833], [0.0, 2.168, 5.366], [0.0, 6.504, 5.366], [-2.175, 2.172, 6.902], [2.17, 2.142, 6.89], [-0.037, 5.577, 9.714], [2.177, 4.297, 8.448], [-2.106, 4.308, 8.504], [0.034, 0.179, 9.968], [0.261, 2.815, 9.921], [-2.335, 2.6, 10.992], [2.727, 3.029, 11.296], [0.087, 5.829, 12.313], [-0.061, 1.683, 12.146], [2.188, 6.097, 13.759], [-2.269, 5.992, 13.644], [-0.039, 3.791, 13.736], [-0.067, 8.235, 13.631], [-0.047, 6.054, 15.598], [2.165, 3.844, 15.661], [-2.264, 3.883, 15.668], [-0.018, 1.655, 15.698], [-0.046, 3.853, 17.502], [-2.168, 6.006, 17.573], [2.131, 6.009, 17.559], [-0.054, 8.142, 17.599], [0.004, 1.672, 19.452], [-2.211, 3.824, 19.483], [2.08, 3.824, 19.482], [0.015, 5.961, 19.484]]}}, {"contact_face": "(100)", "contact_strains_percent": [-0.9, -0.9], "area_angstrom2": 75.2, "formula": "Au64Ga32Sb27", "electron_barrier_eV": 0.45, "hole_barrier_eV": 0.09, "interface_energy_J_per_m2": 0.48, "rough_electron_barriers_at_the_semiconductors_upper_and_lower_faces_from_the_field_in_its_middle_eV": [0.53, 0.37], "k_mesh": [4, 4, 1], "largest_force_eV_per_angstrom": 0.048, "relaxation_settled": true, "thickest_mixed_layer_angstrom": 5.4, "contact_atoms": 64, "contact_atoms_over_3.6_angstrom_from_the_semiconductors": 23, "structure_from_the_learned_potential": {"lattice_angstrom": [[8.672, 0.0, 0.0], [0.0, 8.672, 0.0], [4.615, 2.149, 37.198]], "species": ["Au", "Au", "Au", "Au", "Au", "Au", "Au", "Au", "Au", "Au", "Ga", "Ga", "Au", "Au", "Au", "Au", "Au", "Au", "Au", "Au", "Ga", "Ga", "Ga", "Sb", "Sb", "Sb", "Sb", "Ga", "Ga", "Ga", "Ga", "Sb", "Sb", "Sb", "Sb", "Ga", "Ga", "Ga", "Ga", "Sb", "Sb", "Sb", "Sb", "Ga", "Ga", "Ga", "Ga", "Sb", "Sb", "Sb", "Sb", "Ga", "Ga", "Ga", "Ga", "Sb", "Sb", "Sb", "Sb", "Ga", "Ga", "Ga", "Ga", "Sb", "Sb", "Sb", "Sb", "Au", "Au", "Ga", "Ga", "Ga", "Ga", "Au", "Sb", "Au", "Au", "Au", "Au", "Sb", "Sb", "Au", "Au", "Au", "Au", "Au", "Au", "Ga", "Au", "Au", "Au", "Ga", "Au", "Au", "Au", "Ga", "Au", "Au", "Au", "Au", "Au", "Au", "Au", "Au", "Au", "Au", "Au", "Au", "Au", "Au", "Au", "Au", "Au", "Au", "Au", "Au", "Au", "Au", "Au", "Au", "Au", "Au", "Au"], "cartesian_positions_angstrom": [[4.19, 2.066, -15.778], [4.209, 4.934, -15.722], [4.203, 7.868, -15.623], [1.31, 4.945, -15.613], [1.278, 7.836, -15.592], [1.285, 2.053, -15.659], [7.107, 2.046, -15.621], [7.126, 4.921, -15.593], [7.093, 7.822, -15.501], [2.789, 6.313, -13.621], [8.434, 0.522, -13.562], [5.676, 3.465, -13.6], [5.528, 0.815, -13.579], [5.633, 6.139, -13.551], [8.639, 3.657, -13.517], [2.989, 3.486, -13.515], [2.581, 0.69, -13.506], [8.571, 6.565, -13.14], [7.365, 2.063, -11.714], [4.274, 7.772, -11.736], [1.45, 2.338, -11.702], [1.711, 6.518, -11.352], [6.793, 6.441, -11.327], [6.538, 0.092, -10.047], [2.105, 0.164, -10.045], [6.6, 4.148, -10.037], [2.133, 4.315, -9.957], [4.391, 4.318, -8.515], [4.327, 0.055, -8.484], [-0.004, 4.304, -8.402], [8.656, 8.651, -8.393], [4.343, 6.512, -6.966], [4.336, 2.192, -6.9], [-0.002, 6.478, -6.889], [-0.0, 2.15, -6.87], [6.504, 2.168, -5.366], [6.504, 6.504, -5.366], [2.168, 2.168, -5.366], [2.168, 6.504, -5.366], [6.504, 4.336, -3.833], [6.504, 8.672, -3.833], [2.168, 4.336, -3.833], [2.168, 8.672, -3.833], [0.0, 0.0, -2.3], [0.0, 4.336, -2.3], [4.336, 0.0, -2.3], [4.336, 4.336, -2.3], [0.0, 2.168, -0.766], [0.0, 6.504, -0.766], [4.336, 2.168, -0.766], [4.336, 6.504, -0.766], [2.168, 6.504, 0.766], [2.168, 2.168, 0.766], [6.504, 6.504, 0.766], [6.504, 2.168, 0.766], [2.168, 8.672, 2.3], [2.168, 4.336, 2.3], [6.504, 8.672, 2.3], [6.504, 4.336, 2.3], [4.336, 4.336, 3.833], [4.336, 0.0, 3.833], [0.0, 4.336, 3.833], [0.0, 0.0, 3.833], [4.336, 6.504, 5.366], [4.336, 2.168, 5.366], [0.0, 6.504, 5.366], [0.0, 2.168, 5.366], [2.321, 4.283, 8.103], [5.677, -0.008, 8.449], [6.486, 1.976, 6.984], [6.494, 6.72, 6.96], [2.182, 2.134, 6.848], [2.168, 6.535, 6.936], [-0.17, 0.722, 8.385], [6.311, 4.322, 8.371], [7.699, 6.926, 9.418], [2.66, 0.036, 8.178], [1.833, 6.472, 9.657], [6.785, 2.086, 10.297], [1.635, 2.252, 9.867], [4.392, 7.135, 10.557], [8.494, 4.334, 9.952], [4.424, 4.246, 10.274], [4.142, 1.316, 10.531], [1.618, -0.086, 11.462], [8.668, 6.362, 12.183], [2.068, 4.45, 11.774], [7.554, -0.055, 11.458], [6.65, 4.265, 12.235], [5.978, 7.077, 12.929], [3.061, 1.601, 13.174], [4.252, 4.011, 13.019], [8.821, 1.45, 13.213], [5.907, 1.437, 12.975], [3.029, -1.79, 13.117], [8.904, 4.105, 13.546], [7.367, -0.165, 15.144], [7.383, 5.674, 15.064], [7.346, 2.759, 15.234], [4.492, -0.157, 15.091], [4.519, 5.596, 15.113], [4.522, 2.733, 15.28], [1.614, -0.165, 15.167], [1.596, 5.662, 15.202], [1.629, 2.758, 15.329], [5.923, -1.59, 17.257], [5.932, 4.212, 17.3], [5.919, 1.277, 17.331], [3.066, -1.572, 17.295], [3.061, 4.206, 17.36], [3.05, 1.276, 17.37], [8.811, -1.559, 17.283], [8.814, 4.215, 17.311], [8.814, 1.266, 17.351], [4.487, 5.656, 19.448], [4.472, 2.738, 19.46], [4.484, -0.142, 19.473], [1.605, 5.668, 19.379], [1.596, 2.739, 19.439], [1.612, -0.133, 19.48], [7.36, 5.66, 19.376], [7.348, 2.742, 19.406], [7.351, -0.134, 19.446]]}, "structure_relaxed_in_r2scan": {"lattice_angstrom": [[8.672, 0.0, 0.0], [0.0, 8.672, 0.0], [4.615, 2.134, 37.101]], "species": ["Au", "Au", "Au", "Au", "Au", "Au", "Au", "Au", "Au", "Au", "Ga", "Ga", "Au", "Au", "Au", "Au", "Au", "Au", "Au", "Au", "Ga", "Ga", "Ga", "Sb", "Sb", "Sb", "Sb", "Ga", "Ga", "Ga", "Ga", "Sb", "Sb", "Sb", "Sb", "Ga", "Ga", "Ga", "Ga", "Sb", "Sb", "Sb", "Sb", "Ga", "Ga", "Ga", "Ga", "Sb", "Sb", "Sb", "Sb", "Ga", "Ga", "Ga", "Ga", "Sb", "Sb", "Sb", "Sb", "Ga", "Ga", "Ga", "Ga", "Sb", "Sb", "Sb", "Sb", "Au", "Au", "Ga", "Ga", "Ga", "Ga", "Au", "Sb", "Au", "Au", "Au", "Au", "Sb", "Sb", "Au", "Au", "Au", "Au", "Au", "Au", "Ga", "Au", "Au", "Au", "Ga", "Au", "Au", "Au", "Ga", "Au", "Au", "Au", "Au", "Au", "Au", "Au", "Au", "Au", "Au", "Au", "Au", "Au", "Au", "Au", "Au", "Au", "Au", "Au", "Au", "Au", "Au", "Au", "Au", "Au", "Au", "Au"], "cartesian_positions_angstrom": [[4.19, 2.057, -15.792], [4.205, 4.902, -15.739], [4.203, 7.882, -15.645], [1.306, 4.95, -15.619], [1.3, 7.848, -15.607], [1.301, 2.047, -15.666], [7.102, 2.052, -15.594], [7.128, 4.916, -15.571], [7.116, 7.841, -15.502], [2.807, 6.316, -13.641], [8.494, 0.503, -13.572], [5.7, 3.525, -13.569], [5.522, 0.802, -13.581], [5.615, 6.203, -13.585], [8.666, 3.651, -13.503], [2.981, 3.504, -13.542], [2.611, 0.685, -13.529], [8.604, 6.542, -13.162], [7.367, 2.035, -11.724], [4.258, 7.784, -11.708], [1.468, 2.329, -11.72], [1.738, 6.519, -11.358], [6.813, 6.424, -11.369], [6.518, 0.074, -10.072], [2.09, 0.179, -10.042], [6.575, 4.13, -10.074], [2.126, 4.297, -9.959], [4.391, 4.316, -8.525], [4.324, 0.051, -8.479], [-0.029, 4.298, -8.416], [8.628, 8.646, -8.39], [4.339, 6.502, -6.967], [4.334, 2.2, -6.906], [-0.005, 6.47, -6.892], [-0.004, 2.152, -6.873], [6.504, 2.168, -5.366], [6.504, 6.504, -5.366], [2.168, 2.168, -5.366], [2.168, 6.504, -5.366], [6.504, 4.336, -3.833], [6.504, 8.672, -3.833], [2.168, 4.336, -3.833], [2.168, 8.672, -3.833], [0.0, 0.0, -2.3], [0.0, 4.336, -2.3], [4.336, 0.0, -2.3], [4.336, 4.336, -2.3], [0.0, 2.168, -0.766], [0.0, 6.504, -0.766], [4.336, 2.168, -0.766], [4.336, 6.504, -0.766], [2.168, 6.504, 0.766], [2.168, 2.168, 0.766], [6.504, 6.504, 0.766], [6.504, 2.168, 0.766], [2.168, 8.672, 2.3], [2.168, 4.336, 2.3], [6.504, 8.672, 2.3], [6.504, 4.336, 2.3], [4.336, 4.336, 3.833], [4.336, 0.0, 3.833], [0.0, 4.336, 3.833], [0.0, 0.0, 3.833], [4.336, 6.504, 5.366], [4.336, 2.168, 5.366], [0.0, 6.504, 5.366], [0.0, 2.168, 5.366], [2.362, 4.286, 8.097], [5.674, 0.004, 8.456], [6.5, 1.943, 6.983], [6.498, 6.74, 6.983], [2.173, 2.135, 6.849], [2.157, 6.544, 6.936], [-0.194, 0.744, 8.497], [6.299, 4.287, 8.374], [7.643, 6.912, 9.434], [2.643, 0.046, 8.165], [1.773, 6.486, 9.622], [6.768, 2.148, 10.326], [1.645, 2.282, 9.901], [4.345, 7.108, 10.526], [8.495, 4.348, 9.964], [4.418, 4.247, 10.282], [4.148, 1.296, 10.494], [1.632, -0.101, 11.482], [8.676, 6.387, 12.167], [2.086, 4.504, 11.769], [7.573, -0.022, 11.444], [6.634, 4.32, 12.238], [5.983, 7.098, 12.915], [3.068, 1.609, 13.156], [4.248, 4.036, 13.049], [8.84, 1.462, 13.236], [5.914, 1.424, 12.968], [3.053, -1.776, 13.129], [8.911, 4.1, 13.534], [7.375, -0.168, 15.146], [7.39, 5.68, 15.052], [7.346, 2.736, 15.245], [4.501, -0.172, 15.071], [4.517, 5.6, 15.129], [4.526, 2.708, 15.258], [1.6, -0.168, 15.174], [1.581, 5.664, 15.19], [1.619, 2.75, 15.333], [5.915, -1.59, 17.232], [5.935, 4.211, 17.256], [5.915, 1.252, 17.296], [3.065, -1.579, 17.27], [3.059, 4.203, 17.31], [3.054, 1.252, 17.322], [8.815, -1.562, 17.261], [8.813, 4.224, 17.289], [8.819, 1.252, 17.332], [4.483, 5.639, 19.383], [4.47, 2.741, 19.387], [4.477, -0.145, 19.426], [1.621, 5.656, 19.33], [1.623, 2.726, 19.359], [1.627, -0.14, 19.436], [7.346, 5.65, 19.312], [7.343, 2.732, 19.322], [7.351, -0.148, 19.388]]}}, {"contact_face": "(110)", "contact_strains_percent": [5.1, -0.9], "area_angstrom2": 75.2, "formula": "Au54Ga31Sb26", "electron_barrier_eV": 0.48, "hole_barrier_eV": 0.05, "interface_energy_J_per_m2": 0.54, "rough_electron_barriers_at_the_semiconductors_upper_and_lower_faces_from_the_field_in_its_middle_eV": [0.6, 0.37], "k_mesh": [4, 2, 1], "largest_force_eV_per_angstrom": 0.047, "relaxation_settled": true, "thickest_mixed_layer_angstrom": 3.7, "contact_atoms": 54, "contact_atoms_over_3.6_angstrom_from_the_semiconductors": 23, "structure_from_the_learned_potential": {"lattice_angstrom": [[4.336, 4.336, 0.0], [-8.672, 8.672, 0.0], [-3.529, 1.143, 34.582]], "species": ["Au", "Au", "Au", "Au", "Au", "Au", "Au", "Au", "Au", "Au", "Au", "Au", "Ga", "Au", "Au", "Au", "Au", "Au", "Ga", "Ga", "Au", "Ga", "Sb", "Sb", "Sb", "Sb", "Ga", "Ga", "Ga", "Ga", "Sb", "Sb", "Sb", "Sb", "Ga", "Ga", "Ga", "Ga", "Sb", "Sb", "Sb", "Sb", "Ga", "Ga", "Ga", "Ga", "Sb", "Sb", "Sb", "Sb", "Ga", "Ga", "Ga", "Ga", "Sb", "Sb", "Sb", "Sb", "Ga", "Ga", "Ga", "Ga", "Sb", "Sb", "Sb", "Sb", "Au", "Ga", "Ga", "Ga", "Ga", "Au", "Au", "Sb", "Sb", "Au", "Ga", "Au", "Au", "Au", "Au", "Au", "Au", "Au", "Au", "Ga", "Ga", "Au", "Au", "Au", "Au", "Au", "Au", "Au", "Au", "Au", "Au", "Au", "Au", "Au", "Au", "Au", "Au", "Au", "Au", "Au", "Au", "Au", "Au", "Au", "Au"], "cartesian_positions_angstrom": [[-1.188, 7.85, -15.806], [-4.116, 10.756, -15.814], [-0.479, 2.816, -15.694], [-6.222, 8.593, -15.758], [1.687, 4.993, -15.645], [-3.356, 5.69, -15.664], [2.056, 2.443, -14.336], [-0.054, 0.245, -14.302], [-6.076, 6.109, -14.323], [-3.635, 8.206, -14.262], [-2.913, 3.235, -14.118], [-0.89, 5.309, -14.035], [-1.068, 8.104, -13.298], [1.851, 4.887, -12.84], [-6.13, 8.606, -12.908], [-4.232, 10.772, -12.82], [-0.377, 2.688, -12.78], [-3.904, 5.818, -12.656], [1.962, 2.237, -11.657], [1.091, 6.882, -11.549], [-1.506, 6.48, -11.497], [-1.992, 10.674, -11.555], [2.116, 4.393, -10.066], [-6.474, 8.645, -10.038], [-2.205, 4.39, -9.959], [-2.09, 8.593, -9.918], [4.318, 4.339, -8.538], [-0.007, 4.284, -8.452], [-4.321, 8.688, -8.47], [-4.307, 4.394, -8.348], [0.007, 2.13, -6.914], [0.002, 6.487, -6.909], [-4.34, 6.558, -6.867], [-4.339, 10.863, -6.936], [-6.504, 6.504, -5.366], [2.168, 2.168, -5.366], [-2.168, 2.168, -5.366], [-2.168, 6.504, -5.366], [-6.504, 8.672, -3.833], [2.168, 4.336, -3.833], [-2.168, 4.336, -3.833], [-2.168, 8.672, -3.833], [-4.336, 4.336, -2.3], [-4.336, 8.672, -2.3], [0.0, 0.0, -2.3], [0.0, 4.336, -2.3], [-4.336, 6.504, -0.766], [-4.336, 10.84, -0.766], [0.0, 2.168, -0.766], [0.0, 6.504, -0.766], [-2.168, 2.168, 0.766], [-2.168, 6.504, 0.766], [-6.504, 6.504, 0.766], [2.168, 2.168, 0.766], [-2.168, 4.336, 2.3], [-2.168, 8.672, 2.3], [-6.504, 8.672, 2.3], [2.168, 4.336, 2.3], [0.0, 0.0, 3.833], [0.0, 4.336, 3.833], [-4.336, 4.336, 3.833], [-4.336, 8.672, 3.833], [0.0, 2.168, 5.366], [0.0, 6.504, 5.366], [-4.336, 6.504, 5.366], [-4.336, 10.84, 5.366], [-2.157, 8.715, 8.422], [-6.496, 6.441, 6.944], [2.184, 1.995, 6.883], [-2.195, 2.324, 6.864], [-2.178, 6.727, 6.943], [-8.714, 9.006, 9.727], [-6.232, 8.584, 8.236], [2.207, 4.352, 8.185], [-2.201, 4.434, 8.503], [-4.017, 6.803, 9.448], [-4.437, 9.246, 10.192], [-6.771, 6.554, 10.086], [-6.568, 10.773, 10.007], [0.187, 8.372, 10.299], [0.108, 4.031, 9.755], [3.983, 2.891, 11.847], [0.637, 5.912, 11.704], [-2.291, 8.404, 11.587], [-1.643, 3.578, 11.726], [-4.205, 6.347, 11.955], [1.37, 0.595, 11.936], [-2.252, 11.08, 13.05], [-4.78, 8.961, 12.947], [3.218, 5.41, 12.995], [-1.851, 6.091, 13.108], [0.222, 8.302, 13.18], [1.092, 3.255, 12.685], [-1.474, 3.589, 14.529], [1.424, 0.756, 14.494], [-4.314, 6.464, 14.684], [0.698, 5.711, 14.532], [3.563, 2.889, 14.56], [-2.256, 8.633, 14.576], [3.228, 5.414, 15.939], [-2.56, 11.175, 15.971], [0.317, 8.26, 16.028], [1.039, 3.232, 15.885], [-4.733, 9.021, 15.934], [-1.83, 6.124, 16.06], [3.589, 2.881, 17.393], [-2.197, 8.658, 17.489], [0.701, 5.754, 17.392], [1.413, 0.684, 17.37], [-4.36, 6.464, 17.551], [-1.48, 3.59, 17.396]]}, "structure_relaxed_in_r2scan": {"lattice_angstrom": [[4.336, 4.336, 0.0], [-8.672, 8.672, 0.0], [-3.543, 1.128, 34.514]], "species": ["Au", "Au", "Au", "Au", "Au", "Au", "Au", "Au", "Au", "Au", "Au", "Au", "Ga", "Au", "Au", "Au", "Au", "Au", "Ga", "Ga", "Au", "Ga", "Sb", "Sb", "Sb", "Sb", "Ga", "Ga", "Ga", "Ga", "Sb", "Sb", "Sb", "Sb", "Ga", "Ga", "Ga", "Ga", "Sb", "Sb", "Sb", "Sb", "Ga", "Ga", "Ga", "Ga", "Sb", "Sb", "Sb", "Sb", "Ga", "Ga", "Ga", "Ga", "Sb", "Sb", "Sb", "Sb", "Ga", "Ga", "Ga", "Ga", "Sb", "Sb", "Sb", "Sb", "Au", "Ga", "Ga", "Ga", "Ga", "Au", "Au", "Sb", "Sb", "Au", "Ga", "Au", "Au", "Au", "Au", "Au", "Au", "Au", "Au", "Ga", "Ga", "Au", "Au", "Au", "Au", "Au", "Au", "Au", "Au", "Au", "Au", "Au", "Au", "Au", "Au", "Au", "Au", "Au", "Au", "Au", "Au", "Au", "Au", "Au", "Au"], "cartesian_positions_angstrom": [[-1.194, 7.847, -15.777], [-4.11, 10.736, -15.798], [-0.477, 2.815, -15.681], [-6.219, 8.602, -15.739], [1.704, 5.0, -15.648], [-3.328, 5.676, -15.647], [2.045, 2.447, -14.331], [-0.054, 0.238, -14.316], [-6.063, 6.081, -14.293], [-3.65, 8.196, -14.25], [-2.896, 3.238, -14.085], [-0.86, 5.304, -14.025], [-1.007, 8.1, -13.26], [1.883, 4.862, -12.843], [-6.212, 8.62, -12.89], [-4.257, 10.767, -12.802], [-0.37, 2.687, -12.748], [-3.938, 5.881, -12.548], [1.942, 2.223, -11.615], [1.118, 6.798, -11.48], [-1.507, 6.475, -11.485], [-2.023, 10.706, -11.538], [2.111, 4.37, -10.04], [-6.476, 8.636, -10.002], [-2.2, 4.367, -9.986], [-2.086, 8.617, -9.931], [4.312, 4.338, -8.52], [-0.022, 4.276, -8.446], [-4.304, 8.692, -8.467], [-4.297, 4.393, -8.362], [0.003, 2.128, -6.909], [-0.001, 6.488, -6.92], [-4.337, 6.556, -6.878], [-4.34, 10.859, -6.931], [-6.504, 6.504, -5.366], [2.168, 2.168, -5.366], [-2.168, 2.168, -5.366], [-2.168, 6.504, -5.366], [-6.504, 8.672, -3.833], [2.168, 4.336, -3.833], [-2.168, 4.336, -3.833], [-2.168, 8.672, -3.833], [-4.336, 4.336, -2.3], [-4.336, 8.672, -2.3], [0.0, 0.0, -2.3], [0.0, 4.336, -2.3], [-4.336, 6.504, -0.766], [-4.336, 10.84, -0.766], [0.0, 2.168, -0.766], [0.0, 6.504, -0.766], [-2.168, 2.168, 0.766], [-2.168, 6.504, 0.766], [-6.504, 6.504, 0.766], [2.168, 2.168, 0.766], [-2.168, 4.336, 2.3], [-2.168, 8.672, 2.3], [-6.504, 8.672, 2.3], [2.168, 4.336, 2.3], [0.0, 0.0, 3.833], [0.0, 4.336, 3.833], [-4.336, 4.336, 3.833], [-4.336, 8.672, 3.833], [0.0, 2.168, 5.366], [0.0, 6.504, 5.366], [-4.336, 6.504, 5.366], [-4.336, 10.84, 5.366], [-2.155, 8.713, 8.409], [-6.495, 6.429, 6.94], [2.183, 1.983, 6.883], [-2.196, 2.323, 6.85], [-2.179, 6.728, 6.939], [-8.743, 9.019, 9.805], [-6.299, 8.556, 8.258], [2.237, 4.357, 8.18], [-2.215, 4.442, 8.482], [-3.976, 6.838, 9.495], [-4.44, 9.285, 10.233], [-6.733, 6.525, 10.106], [-6.565, 10.788, 9.967], [0.189, 8.384, 10.277], [0.101, 4.043, 9.712], [3.969, 2.871, 11.868], [0.649, 5.917, 11.676], [-2.269, 8.418, 11.606], [-1.633, 3.597, 11.714], [-4.184, 6.347, 11.977], [1.309, 0.685, 11.966], [-2.235, 11.13, 13.038], [-4.787, 8.979, 12.95], [3.19, 5.416, 12.959], [-1.821, 6.092, 13.102], [0.241, 8.3, 13.174], [1.071, 3.279, 12.727], [-1.466, 3.591, 14.518], [1.428, 0.76, 14.52], [-4.299, 6.466, 14.679], [0.706, 5.71, 14.519], [3.579, 2.906, 14.591], [-2.265, 8.64, 14.558], [3.226, 5.417, 15.91], [-2.549, 11.16, 15.939], [0.314, 8.26, 16.002], [1.042, 3.229, 15.861], [-4.732, 9.017, 15.913], [-1.813, 6.121, 16.023], [3.602, 2.875, 17.38], [-2.201, 8.64, 17.46], [0.708, 5.741, 17.359], [1.411, 0.659, 17.355], [-4.348, 6.461, 17.526], [-1.482, 3.579, 17.347]]}}], "notes_on_the_results": {"notes": ["the chemical potentials given are in the middle of the range that the two crystals allow; the search could add or remove atoms at those, as if from a reservoir, and the interface energy includes what that gained; had the two crystals been their only source, with pure elements left over, the same cells would give about 0.6 J/m², or less if those elements reacted in turn", "in all of its cells the two crystals have mixed, so the interface isn't abrupt: the barrier there is that of the mixed layer found, and not of the contact's own crystal and face, and the interface energy includes the heat of that reaction, as far as this thin cell and short search let it go", "the calculated gap is 0.2 to 0.4 eV narrower than the measured one"]}, "run_times": ["structure search with the learned potential PET-MAD, 5 runs (59 to 123 atoms): 203 to 419 s each on 16 vCPUs (AMD EPYC, Intel Xeon).", "r²SCAN relaxation in our DFT code, 4 runs (59 to 123 atoms): 78 to 190 s each on 16 vCPUs (AMD EPYC).", "r²SCAN single point in our DFT code (115 atoms): 725 s on 16 vCPUs (AMD EPYC).", "r²SCAN single point in our DFT code, 3 runs (59 to 123 atoms): 42 to 257 s each on 16 vCPUs (AMD EPYC)."]}